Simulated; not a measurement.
{"formula": "CuMg2O3", "space_group": "C2/m", "property": "phonon spectrum", "method": {"name": "harmonic phonons by finite displacements in r²SCAN", "program": "The DFT code for the forces and phonopy 4.13 for the interpolation, with our own scripts for the force constants and sums", "known_error": "In our tests of r²SCAN on magnetic insulators, mostly with a U, the highest optical frequency at Γ, without any longitudinal shift, was typically 1% from the measured one and at worst 35% (17 crystals), and the entropy, which lacks the spins' part, up to 22% too low (4)."}, "notes": ["The force constants are from frozen waves at 8 distinct wavevectors, on a superlattice that is at least 8 Å across.", "In its magnetic state the force constants repeat in a cell 2 times the primitive one, in which modes are counted.", "The LO–TO splitting is from Born charges and ε∞ found by perturbation theory with PBEsol+U, on the crystal as relaxed in PBEsol+U, with a U of 7 eV on Cu, so the longitudinal modes and the highest frequency are less sure than the rest.", "The modes are counted in a larger cell than the crystal's primitive one, and each wave holds several of the crystal's own. So Γ, the zone's boundary and a wave that doubles the cell are here the larger cell's, and no frequency counts as the crystal's value at one of those.", "On a superlattice under 10 Å across the displacements may be off by 5% or more, since it has few of the long waves on which they rest.", "The sums over the modes are given whether or not the crystal survives to each temperature, and leave out anharmonicity, thermal expansion and the spins' part.", "An instability between the calculated wavevectors could be missed, as could a weak one to a uniform strain.", "The Debye temperature is that of a Debye spectrum with the same mean frequency, and can lie far from the usual one, which rests on the sound waves.", "The dispersion's lines are in the reciprocal axes of the conventional cell, and run from Γ up to the wave that doubles the cell in which modes are counted, so each point also has the modes that are folded onto it. A point with * is interpolated, which is least sure for the lowest branches, and can make a real mode imaginary. At ζ = 0 the longitudinal modes have their shift for that direction. On a superlattice under 10 Å across, a low mode with * can be off by half or more, as one was in our test of HfVGe. The moments make some equivalent directions unlike. Each line is only one of those, and its indices don't say which.", "Wavevectors q are in the reciprocal axes of the conventional cell.", "The remaining notes are on the crystal's structure and ground state.", "r²SCAN can choose the wrong magnetic order, or give one to a crystal that really has none."], "caution": "The crystal's structure or ground state is in some doubt; see the notes after the results.", "values": {"has_imaginary_modes": false, "highest_frequency_cm-1": 681, "dispersion_in_the_larger_cell_cm-1": {"(ζ, 0, 0)": {"ζ = 0": [0, 0, 0, 153, 165, 168, 178, 209, 261, 261, 272, 275, 289, 303, 314, 335, 356, 361, 366, 378, 379, 420, 426, 428, 433, 473, 490, 495, 503, 518, 526, 542, 547, 565, 574, 657], "ζ = 1/2*": [61, 94, 143, 152, 161, 172, 186, 217, 242, 250, 267, 280, 289, 293, 300, 337, 344, 352, 372, 373, 380, 393, 417, 428, 434, 461, 488, 498, 509, 523, 524, 553, 569, 571, 579, 652], "ζ = 1": [112, 139, 147, 165, 178, 185, 196, 201, 246, 249, 259, 279, 289, 297, 307, 320, 329, 351, 367, 369, 379, 390, 402, 417, 429, 441, 476, 503, 517, 525, 546, 560, 561, 583, 606, 637]}, "(0, ζ, 0)": {"ζ = 0": [0, 0, 0, 153, 165, 168, 178, 209, 221, 261, 263, 272, 289, 303, 304, 335, 349, 356, 366, 378, 379, 420, 428, 433, 473, 476, 490, 494, 495, 518, 526, 542, 553, 565, 574, 589], "ζ = 1/2*": [133, 151, 186, 197, 201, 206, 211, 212, 231, 256, 261, 262, 267, 307, 320, 327, 332, 336, 349, 372, 386, 387, 414, 416, 428, 432, 457, 474, 482, 505, 532, 540, 543, 569, 580, 612], "ζ = 1": [112, 139, 147, 165, 178, 185, 196, 201, 246, 249, 259, 279, 289, 297, 307, 320, 329, 351, 367, 369, 379, 390, 402, 417, 429, 441, 476, 503, 517, 525, 546, 560, 561, 583, 606, 637]}, "(0, 0, ζ)": {"ζ = 0": [0, 0, 0, 153, 165, 170, 178, 209, 261, 261, 265, 272, 289, 303, 328, 335, 356, 366, 378, 379, 420, 423, 426, 428, 433, 473, 490, 495, 503, 518, 526, 542, 543, 565, 574, 619], "ζ = 1/4*": [101, 124, 134, 150, 165, 179, 203, 211, 223, 261, 269, 273, 302, 326, 329, 334, 353, 354, 364, 377, 377, 411, 424, 427, 434, 444, 484, 500, 500, 522, 533, 546, 558, 566, 604, 612], "ζ = 1/2": [112, 139, 147, 165, 178, 185, 196, 201, 246, 249, 259, 279, 289, 297, 307, 320, 329, 351, 367, 369, 379, 390, 402, 417, 429, 441, 476, 503, 517, 525, 546, 560, 561, 583, 606, 637]}}, "density_of_states": {"bin_width_cm-1": 40, "percent_of_modes": [0, 0, 2, 6, 8, 8, 8, 8, 10, 10, 9, 6, 7, 7, 7, 3, 0]}, "mean_frequency_cm-1": 358, "mean_frequency_by_element_cm-1": {"Cu": 205, "Mg": 339, "O": 423}, "debye_temperature_of_the_mean_frequency_K": 688, "widest_gap_cm-1": 0, "zero_point_energy_meV_per_atom": 66.7, "vibrational_free_energy_meV_per_atom": {"50 K": 67, "100 K": 66, "200 K": 59, "298 K": 46, "600 K": -32, "1000 K": -191}, "vibrational_entropy_J_per_K_mol_atoms": {"50 K": 0.4, "100 K": 2.7, "200 K": 9.9, "298 K": 16.7, "600 K": 31.8, "1000 K": 44.0}, "isochoric_heat_capacity_J_per_K_mol_atoms": {"50 K": 1.3, "100 K": 6.1, "200 K": 14.9, "298 K": 19.3, "600 K": 23.3, "1000 K": 24.3}, "isochoric_specific_heat_at_298_K_J_per_g_K": 0.721, "mean_on_site_force_constant_N_per_m": {"Cu": 191, "Mg": 182, "O": 183}, "rms_displacement_along_one_axis_at_298_K_Å": {"Cu": 0.067, "Mg": 0.069, "O": 0.071}, "rms_displacement_along_one_axis_at_0_K_Å": {"Cu": 0.039, "Mg": 0.048, "O": 0.053}, "rms_displacement_by_axis_at_298_K_Å": {"Cu": {"a": 0.061, "b": 0.061, "c": 0.074}, "Mg": {"a": 0.067, "b": 0.063, "c": 0.071}, "O": {"a": 0.068, "b": 0.066, "c": 0.075}}}, "structure": {"cell": {"a": 9.27, "b": 4.115, "c": 3.043, "beta": 102.52}, "sites": [["Cu", "2a", 0, 0, 0], ["Mg", "4i", 0.3323, 0, 0.3323], ["O", "2b", 0, 0.5, 0], ["O", "4i", 0.1732, 0, 0.7184]], "relaxed_in": "r²SCAN", "starting_structure": "a calculated one from the Open Quantum Materials Database"}, "ground_state": {"method": "r²SCAN", "program": "dft", "energy_above_hull_meV_per_atom": 60, "magnetic_order": "antiferromagnetic"}, "notes_on_the_results": {"notes": ["At Γ the optical modes are at 153, 165, 168, 178, 209, 221, 261, 261, 272, 289, 303, 304, 335, 349, 356, 366, 378, 379, 420, 426, 428, 433, 473, 476, 490, 495, 503, 518, 526, 542, 553, 565 and 574 cm⁻¹. That is without the field of a longitudinal wave, with which the highest is 681 cm⁻¹.", "On the zone's boundary, where a wave doubles the cell, the lowest mode at each point is 112 cm⁻¹ at q = (1, 0, 0), 117 cm⁻¹ at q = (1/2, 0, −1/4), 133 cm⁻¹ at q = (1/2, 1/2, 0), 133 cm⁻¹ at q = (1/2, 0, 1/4) and 142 cm⁻¹ at q = (0, 1/2, 1/4). The softest has 87% of its kinetic energy on Cu and 11% on O, and moves the atoms mostly along c. Cu moves furthest.", "The spectrum has no gap wider than 6 cm⁻¹.", "The forces are those of its calculated antiferromagnetic order at 0 K.", "The remaining notes are on the crystal's structure and ground state.", "The crystal's relaxation began in space group Immm with 6 atoms in the primitive cell, and didn't keep that symmetry.", "Against the structure on which the magnetic orders were first compared, the lowest one's relaxation strains the crystal by up to 7.3% and shifts atoms by up to 0.14 Å.", "Without a U, the gap in r²SCAN of a compound with moments on an open d shell can be several times too narrow."]}, "run_times": {"this_property": ["r²SCAN single point, 163 runs (spin-polarised): from 15 s (24 atoms, 144 k-points) to 95 s (48 atoms, 72 k-points) on 16 vCPUs (AMD EPYC), summing to 2.4 h.", "PBEsol+U single point, 4 runs (24 atoms, spin-polarised): from 13 s (36 k-points, light settings) to 19 s (45 k-points) on 4 vCPUs (AMD EPYC), summing to 62 s.", "PBEsol+U single point (24 atoms, 175 k-points, spin-polarised): 26 s on 16 vCPUs (AMD EPYC).", "PBEsol+U search for the lowest filling of the orbitals, 2 runs (24 atoms, 12 k-points, spin-polarised, light settings): 12 to 16 s each on 4 vCPUs (AMD EPYC).", "PBEsol+U relaxation (24 atoms, 45 k-points, spin-polarised, 6 steps): 14 s on 16 vCPUs (AMD EPYC).", "PBEsol+U single point with band energies, 3 runs (24 atoms, 175 k-points, spin-polarised): from 23 s (bands at 15 k-points) to 38 s (bands at 156 k-points) on 16 vCPUs (AMD EPYC), summing to 95 s.", "PBEsol+U DFPT permittivity and Born charges with their ground state (24 atoms, 72 k-points, 288-point k-mesh for the field's response in a reduced basis, spin-polarised): 7.3 min on 32 vCPUs (AMD EPYC).", "phonopy, phonon spectrum and thermal properties from given force constants (12 atoms): 24 s on 4 vCPUs (Intel Xeon).", "phonopy, phonon density of states from given force constants (12 atoms): 11 s on 4 vCPUs (Intel Xeon).", "phonopy, phonon dispersion from given force constants (12 atoms): 2 s on 4 vCPUs (Intel Xeon).", "Together these used 43 vCPU-hours."]}}